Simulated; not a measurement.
{"formula": "Li2Pd(SO4)2", "space_group": "P-1", "property": "spin–orbit splittings at the band edges", "method": {"name": "r²SCAN with spin–orbit coupling", "program": "dft", "known_error": "In our tests on 11 semiconductors with no atom heavier than tellurium, r²SCAN's split-off energies were typically 5% under the measured ones (in Carrier and Wei, arXiv:cond-mat/0403409), while its gaps are usually too narrow, and its spin splittings have had only one test against measurement (Sakano et al., arXiv:1205.3005)."}, "notes": ["The bands, and so the gap, were made self-consistent with spin–orbit coupling, with no atom moved.", "The crystal has an inversion, which with time reversal keeps every level twofold, so no band's spins are split.", "Coordinates of k are in the reciprocal axes of the conventional cell.", "The remaining notes are on the crystal's structure and ground state.", "In our tests on compounds of Rh, Ir, Pd, Pt or Au with oxygen or a halogen, the gap in r²SCAN was typically 30 to 50% narrower than HSE06's, which may itself be too wide."], "structure": {"cell": {"a": 4.809, "b": 5.431, "c": 6.441, "alpha": 72.64, "beta": 87.32, "gamma": 67.18}, "sites": [["Li", "2i", 0.2987, 0.2438, 0.3125], ["Pd", "1a", 0, 0, 0], ["S", "2i", 0.3558, 0.3509, 0.7676], ["O", "2i", 0.1487, 0.6359, 0.6594], ["O", "2i", 0.2416, 0.236, 0.9833], ["O", "2i", 0.3485, 0.6391, 0.1723], ["O", "2i", 0.4077, 0.1621, 0.6358]], "relaxed_in": "r²SCAN", "starting_structure": "a guess, made by putting other elements into another crystal's structure, and relaxing or resizing it with learned potentials"}, "values": {"r²SCAN_gap_without_the_coupling_eV": 1.95, "r²SCAN_gap_with_the_coupling_eV": 1.92, "valence_top_at": "zone-boundary point k = (0.5, 0.5, 0.5)", "conduction_bottom_at": "near k = (0.31, 0.54, −0.18)", "valence_spin_splitting_meV": 0, "valence_spin_splitting_coefficient_α_eV_Å": 0, "conduction_spin_splitting_meV": 0, "conduction_spin_splitting_coefficient_α_eV_Å": 0}, "ground_state": {"method": "r²SCAN", "program": "dft", "energy_above_hull_meV_per_atom": 0, "magnetic_order": "none"}, "notes_on_the_results": {"notes": ["Without the coupling, neither edge is a threefold level that lies clear of the other bands, so no split-off energy is given."]}, "run_times": {"this_property": ["r²SCAN+SOC single point with band energies (13 atoms, 75 k-points, with a search for the band edges over many further k-points): 13 s on 16 vCPUs (Intel Xeon)."]}}